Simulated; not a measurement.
{"formula": "LiCu3TiS4", "space_group": "P-43m", "property": "an insulator's quasiparticle gap, with spin–orbit coupling", "method": {"name": "G₀W₀ with spin–orbit coupling, starting from the crystal as relaxed in r²SCAN", "program": "dft", "run_in": "G₀W₀ with spin–orbit coupling", "as_run": ["G₀W₀ from r²SCAN, by the DFT code, on the structure that r²SCAN relaxed in the DFT code, with the screening's full dependence on frequency and without phonons. Each band edge is then moved as spin–orbit coupling moves it in r²SCAN."], "by_quantity": ["band gap, least direct gap: G₀W₀ from r²SCAN, plus r²SCAN's shift by spin–orbit coupling"], "in_general": "One step of many-body perturbation theory corrects the band edges, usually r²SCAN's. With elements beyond Ni, each then moves as spin–orbit coupling moves it in r²SCAN. Excitons and phonons are left out. On 23 heavy-atom crystals it missed measured gaps by 0.2 eV on average and 0.9 at worst, mostly too wide. Beyond those, CsF's was 0.8 too narrow. Those tests extrapolated the basis, where this calculation takes the DFT code's correction for it, and their errors needn't hold where compact d or f levels form a band edge. The DFT code calculates the quasiparticle levels, and r²SCAN's with and without the coupling. Our own scripts extrapolate the first in k-points, apply the DFT code's correction for the incomplete basis, interpolate them onto the crystal's denser bands, and add the coupling's effect.", "caveats": ["No parameter was fitted to measurement, but r²SCAN is G₀W₀'s usual start here because it came nearest to measured gaps in tests, which may have included this crystal."]}, "notes": ["G₀W₀ from r²SCAN, by the DFT code, on the structure that r²SCAN relaxed in the DFT code, with the screening's full dependence on frequency and without phonons. Each band edge is then moved as spin–orbit coupling moves it in r²SCAN."], "caution": "Some of these results are doubtful; see the notes after them.", "values": {"band_gap_by_G₀W₀_plus_r²SCAN's_shift_by_spin–orbit_coupling_in_eV": 2.64, "least_direct_gap_by_G₀W₀_plus_r²SCAN's_shift_by_spin–orbit_coupling_in_eV": 3.06, "excess_of_the_least_direct_gap_over_the_band_gap_by_G₀W₀_plus_r²SCAN's_shift_by_spin–orbit_coupling_in_eV": 0.41}, "structure": {"cell": {"a": 5.475}, "sites": [["Li", "1a", 0, 0, 0], ["Cu", "3c", 0, 0.5, 0.5], ["Ti", "1b", 0.5, 0.5, 0.5], ["S", "4e", 0.2603, 0.2603, 0.2603]], "relaxed_in": "r²SCAN", "starting_structure": "a calculated one, made by putting other elements into a structure from the Materials Project or the Crystallography Open Database and relaxing it with the learned potential PET-OMat"}, "notes_on_the_results": {"notes": ["Band gap in G₀W₀, with spin–orbit coupling: 2.64 eV, indirect, from R to X. The least direct gap is 3.06 eV, at a point near k = (0.23, 0.1, 0). Here k is in the reciprocal axes of the conventional cell. Without the coupling the band gap is 2.68 eV. The steps and the error that follow are of that gap.", "In r²SCAN, G₀W₀'s two edge states lie 1.72 eV apart. With bare exact exchange in place of r²SCAN's exchange and correlation they would lie 12.1 eV apart, so screening takes back 9.4 eV. The quasiparticles' weights Z are 0.71 at the top and 0.72 at the bottom.", "Convergence: 32 k-points, with the screening and the empty bands cut off at 100 eV, give an unconverged 2.63 eV between the final edge states. Extrapolating the mesh, from 16 and 32 points, changes that by 0.00 eV. The DFT code's own correction for the incomplete basis, taken from two further runs on that finer mesh, one without it and one with it and with the program's own choice of bands and screening cutoff, changes those states' separation by +0.06 eV. The numerical error is about ±0.25 eV, mostly from the basis. That error's share from the basis isn't measured for this crystal, but is taken as 40% of the correction, and at least 0.25 eV.", "The compact d levels of Cu and Ti converge very slowly with the basis in GW, so where they form a band edge, the gap rests on the DFT code's correction for that basis, and may be off by a few tenths of an eV. But its accuracy isn't established for Ti, where the error may be larger."], "on_the_method": {"caveats": ["The compact d levels of Cu and Ti converge very slowly with the basis in GW, so where they form a band edge, the gap rests on the DFT code's correction for that basis, and may be off by a few tenths of an eV. But its accuracy isn't established for Ti, where the error may be larger.", "The numerical error is about ±0.25 eV, mostly from the basis. That error's share from the basis isn't measured for this crystal, but is taken as 40% of the correction, and at least 0.25 eV."], "uncertainty_of_the_calculation": {"band gap": "0.25 eV"}}}, "run_times": {"this_calculation": ["G₀W₀@r²SCAN quasiparticle energies with their ground state, 2 runs (9 atoms, 421 bands, 100 eV screening cutoff): 31 s (16 k-points) and 38 s (32 k-points) on 4 vCPUs.", "G₀W₀@r²SCAN quasiparticle energies without the basis correction, with their ground state (9 atoms, 32 k-points, 421 bands, 100 eV screening cutoff): 28 s on 4 vCPUs (Intel Xeon).", "G₀W₀@r²SCAN quasiparticle energies with the basis correction, with their ground state (9 atoms, 32 k-points, 277 bands, 101 eV screening cutoff): 20 s on 4 vCPUs (Intel Xeon).", "r²SCAN single point with band energies (9 atoms, 54 k-points, bands at 3 k-points): 10 s on 4 vCPUs (Intel Xeon).", "r²SCAN+SOC single point with band energies (9 atoms, 54 k-points, with a search for the band edges over many further k-points): 9 s on 16 vCPUs (AMD EPYC).", "Together these used 11 vCPU-minutes."]}}